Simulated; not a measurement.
{"formula": "ZnTiO3", "space_group": "R-3", "property": "Raman spectrum", "method": {"name": "harmonic modes at Γ, from force constants, Born charges and Raman tensors by perturbation theory in r²SCAN, with Placzek's formula for a powder's areas at 532 nm and 300 K, off resonance", "program": "The DFT code, with our own scripts for the modes, their symmetries and their areas", "known_error": "In our tests on 40 insulators, half of 110 measured Raman lines were met within 1.4%, and nine in ten within 7%; the line of largest area was the one that is measured strongest in 8 of 10 crystals (whose spectra we took from memory), and no efficiency was set against a measured one."}, "notes": ["Strongest means of largest area. Widths aren't calculated, and a narrow line may stand taller.", "The remaining notes are on the crystal's structure and ground state.", "In a wide-gap oxide of Ti, V, Nb, Ta, Mo or W, the gap in r²SCAN is typically 0 to 15% below the measured edge of absorption, by our tests."], "caution": "The crystal's structure or ground state is in some doubt; see the notes after the results.", "values": {"lines_allowed_by_symmetry": 10, "strongest_line_cm-1": 705, "strongest_line_percent_of_area": 34, "strongest_line_efficiency_1e-9_per_cm_per_sr": 810, "total_efficiency_1e-9_per_cm_per_sr": 2400, "lines": [{"frequency_cm-1": 138, "symmetry": "Ag", "area_percent_of_strongest": "<1", "kinetic_energy_and_motion": "Zn 95%"}, {"frequency_cm-1": 178, "symmetry": "Eg", "area_percent_of_strongest": 8, "kinetic_energy_and_motion": "Zn 89%"}, {"frequency_cm-1": 232, "symmetry": "Ag", "area_percent_of_strongest": 36, "kinetic_energy_and_motion": "Ti 93%"}, {"frequency_cm-1": 264, "symmetry": "Eg", "area_percent_of_strongest": 39, "kinetic_energy_and_motion": "O 89%"}, {"frequency_cm-1": 334, "symmetry": "Eg", "area_percent_of_strongest": 49, "kinetic_energy_and_motion": "Ti 50%, O 48%; stretches Ti–O"}, {"frequency_cm-1": 391, "symmetry": "Ag", "area_percent_of_strongest": 7, "kinetic_energy_and_motion": "O 100%"}, {"frequency_cm-1": 468, "symmetry": "Eg", "area_percent_of_strongest": 18, "kinetic_energy_and_motion": "O 67%, Ti 30%"}, {"frequency_cm-1": 476, "symmetry": "Ag", "area_percent_of_strongest": 16, "kinetic_energy_and_motion": "O 99%; stretches Ti–O"}, {"frequency_cm-1": 618, "symmetry": "Eg", "area_percent_of_strongest": 19, "kinetic_energy_and_motion": "O 87%; stretches Ti–O"}, {"frequency_cm-1": 705, "symmetry": "Ag", "area_percent_of_strongest": 100, "kinetic_energy_and_motion": "O 99%; stretches Ti–O"}], "optical_modes_by_where_symmetry_allows_them": {"Raman": "5Ag + 5Eg", "infrared": "4Au + 4Eu"}, "mean_electronic_permittivity": 5.32}, "structure": {"cell": {"a": 5.071, "c": 13.874}, "sites": [["Zn", "6c", 0, 0, 0.1395], ["Ti", "6c", 0, 0, 0.3542], ["O", "18f", 0.0163, 0.3702, 0.9209]], "relaxed_in": "r²SCAN", "starting_structure": "a calculated one from the Materials Project"}, "ground_state": {"method": "r²SCAN", "program": "dft", "energy_above_hull_meV_per_atom": 9, "magnetic_order": "none"}, "notes_on_the_results": {"notes": ["A separate calculation of its harmonic spectrum, by frozen waves, found no imaginary mode at its own wavevectors.", "The remaining notes are on the crystal's structure and ground state.", "Only estimates put some other structures of this formula higher, so one may still be lower. They rest partly on a stored DFT result in the DFT code's r²SCAN, and partly on structures that a learned potential relaxed, and DFT didn't."]}, "run_times": {"this_property": ["r²SCAN DFPT Γ-point phonons, permittivity and Born charges with their ground state (10 atoms, 98 k-points, 98-point k-mesh for the density and further k-points of its own for the field's response): 13 s on 16 vCPUs (AMD EPYC).", "r²SCAN DFPT Raman tensors and χ⁽²⁾ with their ground state (10 atoms, 3×3×3 k-mesh, 4×4×4 k-mesh for the density and further k-points of its own for the field's response): 16 s on 16 vCPUs (AMD EPYC).", "Together these used 7.7 vCPU-minutes."]}}